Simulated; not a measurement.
{"formula": "C2H3CuN4", "space_group": "P2_1/c", "property": "electric field gradients and quadrupole couplings", "method": {"name": "r²SCAN+rVV10", "program": "dft", "known_error": "In our tests on 74 crystals, 83 quadrupole couplings of various elements lay typically 10% from the measured ones, and within 25% four times in five, though small ones can be far off."}, "notes": ["The gradients are for atoms at rest. Vzz is the tensor's principal value of largest size. A coupling is the size of eQVzz/h, for the isotope's tabulated quadrupole moment Q (Stone, IAEA, INDC(NDS)-0833, 2021). A site's number counts its element's sites in the structure's order.", "Our tests had no ²H, and no ¹⁴N in a molecule. Where water or a CH₃, NH₃ or NH₄ group turns, a measured coupling is an average, and can be far smaller.", "The remaining notes are on the crystal's structure and ground state.", "The gap in r²SCAN+rVV10 is typically 20 to 30% too narrow, by our tests."], "structure": {"cell": {"a": 8.082, "b": 10.222, "c": 10.409, "beta": 120.83}, "sites": [["Cu", "4e", 0.1552, 0.1155, 0.1604], ["Cu", "4e", 0.295, 0.6176, 0.4881], ["C", "4e", 0.1158, 0.2435, 0.3994], ["C", "4e", 0.2256, 0.1255, 0.804], ["C", "4e", 0.2728, 0.6157, 0.8669], ["C", "4e", 0.3637, 0.7462, 0.2648], ["N", "4e", 0.0478, 0.132, 0.4298], ["N", "4e", 0.1563, 0.2484, 0.7887], ["N", "4e", 0.1555, 0.1466, 0.9779], ["N", "4e", 0.2278, 0.0605, 0.9151], ["N", "4e", 0.2611, 0.5553, 0.7507], ["N", "4e", 0.3213, 0.6455, 0.683], ["N", "4e", 0.334, 0.7414, 0.8809], ["N", "4e", 0.4166, 0.631, 0.2287], ["H", "4e", 0.0214, 0.6514, 0.0141], ["H", "4e", 0.0369, 0.5789, 0.1639], ["H", "4e", 0.2378, 0.5682, 0.9427], ["H", "4e", 0.273, 0.0844, 0.7327], ["H", "4e", 0.4801, 0.6437, 0.1671], ["H", "4e", 0.5002, 0.5741, 0.3194]], "relaxed_in": "r²SCAN+rVV10", "starting_structure": "a measured one from the Crystallography Open Database"}, "values": {"sites": {"Cu1": {"Vzz_1e21_V_per_m2": 17.0, "asymmetry": 0.06, "Vzz_axis": "at 83° to its shortest bond (to N)", "isotope": "63Cu", "quadrupole_coupling_size_MHz": 90.7, "highest_NQR_line_MHz": 45.4}, "Cu2": {"Vzz_1e21_V_per_m2": 17.5, "asymmetry": 0.04, "Vzz_axis": "at 89° to its shortest bond (to N)", "isotope": "63Cu", "quadrupole_coupling_size_MHz": 92.9, "highest_NQR_line_MHz": 46.4}, "C1": {"Vzz_1e21_V_per_m2": 1.17, "asymmetry": 0.39}, "C2": {"Vzz_1e21_V_per_m2": -1.85, "asymmetry": 0.44}, "C3": {"Vzz_1e21_V_per_m2": -1.85, "asymmetry": 0.5}, "C4": {"Vzz_1e21_V_per_m2": 1.24, "asymmetry": 0.31}, "N1": {"Vzz_1e21_V_per_m2": -8.94, "asymmetry": 0.23, "isotope": "14N", "quadrupole_coupling_size_MHz": 4.42, "highest_NQR_line_MHz": 3.56}, "N2": {"Vzz_1e21_V_per_m2": 4.16, "asymmetry": 0.73, "isotope": "14N", "quadrupole_coupling_size_MHz": 2.05, "highest_NQR_line_MHz": 1.92}, "N3": {"Vzz_1e21_V_per_m2": 7.54, "asymmetry": 0.15, "isotope": "14N", "quadrupole_coupling_size_MHz": 3.73, "highest_NQR_line_MHz": 2.94}, "N4": {"Vzz_1e21_V_per_m2": 6.74, "asymmetry": 0.59, "isotope": "14N", "quadrupole_coupling_size_MHz": 3.33, "highest_NQR_line_MHz": 2.99}, "N5": {"Vzz_1e21_V_per_m2": 6.93, "asymmetry": 0.69, "isotope": "14N", "quadrupole_coupling_size_MHz": 3.43, "highest_NQR_line_MHz": 3.16}, "N6": {"Vzz_1e21_V_per_m2": 7.37, "asymmetry": 0.15, "isotope": "14N", "quadrupole_coupling_size_MHz": 3.64, "highest_NQR_line_MHz": 2.87}, "N7": {"Vzz_1e21_V_per_m2": 4.31, "asymmetry": 0.72, "isotope": "14N", "quadrupole_coupling_size_MHz": 2.13, "highest_NQR_line_MHz": 1.98}, "N8": {"Vzz_1e21_V_per_m2": -8.64, "asymmetry": 0.25, "isotope": "14N", "quadrupole_coupling_size_MHz": 4.27, "highest_NQR_line_MHz": 3.47}, "H1": {"Vzz_1e21_V_per_m2": 3.64, "asymmetry": 0.14, "isotope": "2H", "quadrupole_coupling_size_MHz": 0.252, "highest_NQR_line_MHz": 0.198}, "H2": {"Vzz_1e21_V_per_m2": 3.56, "asymmetry": 0.15, "isotope": "2H", "quadrupole_coupling_size_MHz": 0.246, "highest_NQR_line_MHz": 0.193}, "H3": {"Vzz_1e21_V_per_m2": 2.83, "asymmetry": 0.08, "isotope": "2H", "quadrupole_coupling_size_MHz": 0.195, "highest_NQR_line_MHz": 0.151}, "H4": {"Vzz_1e21_V_per_m2": 2.82, "asymmetry": 0.09, "isotope": "2H", "quadrupole_coupling_size_MHz": 0.195, "highest_NQR_line_MHz": 0.151}, "H5": {"Vzz_1e21_V_per_m2": 3.57, "asymmetry": 0.14, "isotope": "2H", "quadrupole_coupling_size_MHz": 0.247, "highest_NQR_line_MHz": 0.194}, "H6": {"Vzz_1e21_V_per_m2": 3.51, "asymmetry": 0.15, "isotope": "2H", "quadrupole_coupling_size_MHz": 0.242, "highest_NQR_line_MHz": 0.191}}}, "ground_state": {"method": "r²SCAN+rVV10", "program": "dft", "energy_above_hull_meV_per_atom": 148, "magnetic_order": "none"}, "notes_on_the_results": {"notes": ["By Löwdin's projections, Cu1's d orbitals hold 9.75 electrons, and dxy + dx²−y² − (dxz + dyz)/2 − dz² is −0.01, with z along the axis of Vzz; Cu2's d orbitals hold 9.75 electrons, and dxy + dx²−y² − (dxz + dyz)/2 − dz² is 0.00, with z along the axis of Vzz. These counts move charge from anions to cations, so they compare only between sites with like neighbours, and to about 0.03 electron. A positive imbalance makes Vzz more positive, but uneven p orbitals, which aren't counted, often outweigh it.", "The remaining notes are on the crystal's structure and ground state.", "Its volume ends 9% smaller than in the measured structure from which it began. The calculation leaves out thermal and zero-point expansion."]}, "run_times": {"this_property": ["r²SCAN+rVV10 single point with electric field gradients (80 atoms, 60 k-points): 51 s on 16 vCPUs (Intel Xeon).", "r²SCAN+rVV10 single point (80 atoms, 60 k-points): 2.0 min on 16 vCPUs (Intel Xeon).", "Together these used 46 vCPU-minutes."]}}